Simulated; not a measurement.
{"formula": "Li3Co3FeO8", "space_group": "C2/m", "property": "orbital make-up of the electronic states", "method": {"name": "r²SCAN+U (U = 2.3 eV on Co and 2.5 eV on Fe), with Löwdin's projections of the states", "program": "our DFT code", "known_error": "In our tests on eleven compounds of Cr to Ni, VASP's U, which acts on other orbitals than our DFT code's, gave the d states 1 to 9 points more of the valence edge, in one made the lowest empty state another band's, and moved the d states' centre up by up to 0.4 eV and the anion's p down by up to 0.6 in the five where those were compared, while another choice of orbitals often changes a share by 10 to 60% of itself."}, "notes": ["Our DFT code projects the states on free atoms' orbitals, made orthogonal by Löwdin's method, and our own script averages over energy, so counts and shares are approximate.", "A shell's centre is the mean energy of the middle 80% of its filled states, over all its element's atoms, and its marks are the means around their 10% and 90% points. Its count includes its share of the bonds, so a formally empty shell has one too.", "What a shell has below the lowest energy that is counted, as in the 2s bands of N, O and F, is left out, so its count can be short.", "Energies are from the valence-band top, and states are counted down to −12 eV. A shell may have gaps between its marks, so its centre is a mean and needn't be a level. Weight in a distant band can pull a mark far out, and the centre too.", "The U lowers the filled states of the shell that it acts on and raises the empty ones, so these figures depend on its size.", "The shares of the highest filled and the lowest empty state are means over any states that are degenerate with them. Those within 0.3 eV can differ, since a flatter band nearby can outweigh that state.", "The rest of the states lies in shells that aren't named, such as most elements' outer s, or in no orbital, as between the atoms. Most metals' empty p shells aren't projected on, so their neighbours' counts and shares take in part of that weight.", "The remaining notes are on the crystal's structure and ground state.", "In our tests on oxides, the gap in r²SCAN with a U missed measured ones by 0.5 eV on average, and was about as often too wide as too narrow.", "r²SCAN+U can choose the wrong magnetic order, or give one to a crystal that really has none."], "caution": "The crystal's structure or ground state is in some doubt; see the notes after the results.", "structure": {"cell": {"a": 9.741, "b": 5.564, "c": 5.699, "beta": 123.72}, "sites": [["Li", "2a", 0, 0, 0], ["Li", "4e", 0.25, 0.25, 0], ["Co", "2c", 0, 0, 0.5], ["Co", "4f", 0.25, 0.25, 0.5], ["Fe", "2d", 0, 0.5, 0.5], ["O", "4i", 0.2328, 0, 0.7118], ["O", "4i", 0.2632, 0, 0.2818], ["O", "8j", 0.013, 0.2517, 0.2877]], "relaxed_in": "r²SCAN+U (U = 2.3 eV on Co and 2.5 eV on Fe)", "starting_structure": "a calculated one from the Materials Project"}, "values": {"filled_shells": {"Co 3d": {"electrons_per_atom": 7.2, "centre_eV": -2.07, "lower_mark_eV": -5.2, "upper_mark_eV": -0.4}, "Fe 3d": {"electrons_per_atom": 5.9, "centre_eV": -4.3, "lower_mark_eV": -6.7, "upper_mark_eV": -1.1}, "O 2p": {"electrons_per_atom": 5.0, "centre_eV": -3.45, "lower_mark_eV": -5.9, "upper_mark_eV": -0.8}}, "shares_within_0.3_eV_of_the_valence_band_top_percent": {"Co 3d": 55, "O 2p": 42, "Fe 3d": 2, "the rest": 2}, "shares_within_0.3_eV_of_the_conduction_band_bottom_percent": {"Fe 3d": 50, "O 2p": 41, "Co 3d": 3, "the rest": 6}, "shares_of_the_highest_filled_state_percent": {"Co 3d": 52, "O 2p": 47, "the rest": 1}, "shares_of_the_lowest_empty_state_percent": {"Fe 3d": 51, "O 2p": 36, "Co 3d": 3, "the rest": 9}}, "ground_state": {"method": "r²SCAN+U", "program": "our DFT code", "energy_above_hull_meV_per_atom": 65, "magnetic_order": "antiferromagnetic"}, "notes_on_the_results": {"notes": ["The remaining notes are on the crystal's structure and ground state.", "Another structure of this formula, one from the Materials Project in space group R-3m, lies 12 meV per atom below the crystal.", "The electrons with a U may settle in several states, and this is the lowest that a search found in this cell."]}, "run_times": {"this_property": ["Our DFT code, r²SCAN+U single point with density of states (30 atoms, 100 k-points, 700-point k-mesh for the density of states, spin-polarised): 9.0 min on 16 vCPUs (Intel Xeon)."]}}